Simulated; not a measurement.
{"formula": "C14H10ClNO6", "space_group": "P-1", "property": "spin–orbit splittings at the band edges", "method": {"name": "r²SCAN with spin–orbit coupling", "program": "dft", "known_error": "In our tests on 11 semiconductors with no atom heavier than tellurium, r²SCAN's split-off energies were typically 5% under the measured ones (in Carrier and Wei, arXiv:cond-mat/0403409), while its gaps are usually too narrow, and its spin splittings have had only one test against measurement (Sakano et al., arXiv:1205.3005)."}, "notes": ["The bands, and so the gap, were made self-consistent with spin–orbit coupling, with no atom moved.", "The crystal has an inversion, which with time reversal keeps every level twofold, so no band's spins are split.", "Coordinates of k are in the reciprocal axes of the conventional cell.", "The remaining notes are on the crystal's structure and ground state.", "In a crystal of molecules, the gap in r²SCAN+rVV10 was typically 35 to 45% narrower than by G₀W₀ in our tests."], "structure": {"cell": {"a": 6.675, "b": 7.93, "c": 13.359, "alpha": 79.47, "beta": 88.56, "gamma": 66.54}, "sites": [["C", "2i", 0.0125, 0.0039, 0.1556], ["C", "2i", 0.0518, 0.7181, 0.6514], ["C", "2i", 0.0595, 0.5902, 0.7395], ["C", "2i", 0.0928, 0.874, 0.2456], ["C", "2i", 0.137, 0.0976, 0.1089], ["C", "2i", 0.214, 0.7854, 0.6285], ["C", "2i", 0.2461, 0.527, 0.8026], ["C", "2i", 0.3021, 0.8347, 0.2885], ["C", "2i", 0.3447, 0.0615, 0.1503], ["C", "2i", 0.3864, 0.6959, 0.3809], ["C", "2i", 0.3999, 0.7211, 0.6933], ["C", "2i", 0.4115, 0.5896, 0.7781], ["C", "2i", 0.4244, 0.9311, 0.2387], ["C", "2i", 0.4775, 0.6212, 0.0796], ["H", "2i", 0.0465, 0.7032, 0.3514], ["H", "2i", 0.0689, 0.4596, 0.244], ["H", "2i", 0.09, 0.7517, 0.9952], ["H", "2i", 0.1473, 0.9686, 0.8763], ["H", "2i", 0.1958, 0.8873, 0.5597], ["H", "2i", 0.2374, 0.3275, 0.9351], ["H", "2i", 0.3724, 0.4361, 0.5217], ["H", "2i", 0.4144, 0.1007, 0.7291], ["H", "2i", 0.4388, 0.1362, 0.1121], ["H", "2i", 0.4709, 0.2304, 0.3236], ["O", "2i", 0.0344, 0.211, 0.7113], ["O", "2i", 0.0622, 0.2277, 0.0225], ["O", "2i", 0.2803, 0.6064, 0.4243], ["O", "2i", 0.3577, 0.7215, 0.0059], ["O", "2i", 0.4196, 0.3317, 0.583], ["O", "2i", 0.4177, 0.5031, 0.1498], ["N", "2i", 0.3196, 0.3976, 0.8929], ["Cl", "2i", 0.1657, 0.2086, 0.4375]], "relaxed_in": "r²SCAN+rVV10", "starting_structure": "a measured one from the Crystallography Open Database"}, "values": {"r²SCAN_gap_without_the_coupling_eV": 3.42, "r²SCAN_gap_with_the_coupling_eV": 3.42, "valence_top_at": "zone-boundary point k = (0.5, 0, 0)", "conduction_bottom_at": "zone-boundary point k = (0.5, 0, 0)", "valence_spin_splitting_meV": 0, "valence_spin_splitting_coefficient_α_eV_Å": 0, "conduction_spin_splitting_meV": 0, "conduction_spin_splitting_coefficient_α_eV_Å": 0}, "ground_state": {"method": "r²SCAN+rVV10", "program": "dft", "energy_above_hull_meV_per_atom": 209, "magnetic_order": "none"}, "notes_on_the_results": {"notes": ["Without the coupling, neither edge is a threefold level that lies clear of the other bands, so no split-off energy is given."]}, "run_times": {"this_property": ["r²SCAN single point, 2 runs (64 atoms): 8 s (18 k-points) and 22 s (80 k-points) on 16 vCPUs (AMD EPYC).", "r²SCAN single point with band energies, 3 runs (64 atoms, 18 k-points): from 12 s (bands at 30 k-points) to 40 s (bands at 38 k-points) on 16 vCPUs, summing to 76 s.", "r²SCAN+SOC single point with band energies (64 atoms, 18 k-points, with a search for the band edges over many further k-points): 55 s on 16 vCPUs (Intel Xeon).", "Together these used 43 vCPU-minutes."]}}